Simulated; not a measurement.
{"formula": "VW8", "space_group": "I4/mmm", "property": "optical response and colour of a metal", "method": {"name": "r²SCAN", "program": "dft", "known_error": "In our tests on 21 metals, its reflectance near 633 nm missed the measured one by 4 percentage points in the median, but by 19 to 28 in copper, TiN and AuAl₂, and in an earlier test by 38 in VN."}, "notes": ["The spectrum is that of independent particles, without local fields or spin–orbit coupling. The free electrons' damping isn't calculated, but taken as 0.1 eV. The transitions between bands are smeared by 0.1 eV, and their lifetimes, which would smooth peaks and dips, are left out.", "A reflectance is a flat surface's at normal incidence, and the colour is that of its mirror reflection in daylight. They and ε are means over polarisations. The film is free-standing and has that mean ε, and the sunlight is AM1.5G. The sphere is far smaller than the wavelength, and a value for a range is a mean over photon energy.", "The lowest plasmon is taken as the first energy at which ε₁ rises through zero with an ε₂ under 2, or under 5 if that zero is sharp. The strongest peak of energy loss can lie far higher. Over 8 eV ε₁ often grazes zero, so the plasmon can be many eV wide, and another zero could have counted. Its energy hasn't been tested against measurement."], "values": {"unscreened_plasma_energy_of_free_electrons_eV": 6.85, "polarisation_of_plasmon_and_onset": "none, as they are those of the mean ε", "lowest_plasmon_eV": 10.44, "interband_onset_eV": null, "reflectance_percent": {"450 nm": 52, "550 nm": 54, "633 nm": 59, "650 nm": 59}, "permittivity_at_633_nm": {"ε1": -0.36, "ε2": 27}, "interband_ε2": {"0.5 eV": 14, "0.75 eV": 24, "1 eV": 29, "1.25 eV": 31, "1.5 eV": 29, "2 eV": 26, "3 eV": 21, "5 eV": 22}, "plasmonic_quality_−ε1/ε2_at_633_nm": 0.01, "colour_CIELAB": {"L*": 79, "a*": 2, "b*": 3, "C*": 4}, "sunlight_absorbed_by_an_opaque_piece_percent": 38, "daylight_through_a_10_nm_film_percent": 19, "width_of_hyperbolic_range_eV": 0.0, "absorption_of_a_small_sphere_in_water_um2_per_um3": {"400 to 700 nm": 11, "700 to 1350 nm": 4.5}, "mean_interband_ε2_from_800_to_2500_nm": 26}, "structure": {"cell": {"a": 9.447, "c": 3.151}, "sites": [["V", "2a", 0, 0, 0], ["W", "8h", 0.3347, 0.3347, 0], ["W", "8i", 0.3321, 0, 0]], "relaxed_in": "r²SCAN", "starting_structure": "a calculated one from the Open Quantum Materials Database"}, "ground_state": {"method": "r²SCAN", "program": "dft", "energy_above_hull_meV_per_atom": 4, "magnetic_order": "none"}, "notes_on_the_results": {"notes": ["The free electrons' plasma energy is 6.85 eV (6.8 across c and 6.9 along c). The mean ε₁ first rises through zero at 1.69 eV, but with an ε₂ of 29 that is too damped to count as a plasmon. The lowest zero that is sharp, or has little loss, is the plasmon at 10.44 eV.", "Up to 8 eV, the mean ε₂ of the transitions between bands has local peaks of 31 at 1.2 eV and 25 at 5.4 eV. It is already over 1 at 0.3 eV, the lowest energy that is looked at, so no onset is given. A clear window, in which it stays under 1 just above the plasmon, is looked for only where the plasmon lies under 5 eV.", "The absorption of a small sphere of it in water has no strong, clear peak between 0.5 and 5 eV, but rises to 22 μm² per μm³ by 5 eV. The sphere's plasmon needs ε₁ near −3.5 and a small ε₂.", "From 1.57 eV to 1.76 eV, ε₁ is negative for one polarisation and positive for another, and that is the widest of several such stretches. But to count as hyperbolic it has to be larger in size than ε₂ in both, and no such range is 0.05 eV wide. Within that stretch it comes nearest at 1.66 eV, where ε is −0.60 + 28i across c and 0.55 + 30i along c."]}, "run_times": {"this_property": ["r²SCAN single point with independent-particle optics (9 atoms, 648 k-points, 88 empty bands): 18 min on 4 vCPUs (AMD EPYC)."]}}